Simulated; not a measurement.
{"formula": "Bi3GaS6", "space_group": "Cmc2_1", "property": "refractive index and optical absorption", "method": {"name": "r²SCAN with spin–orbit coupling, by independent particles, with the shift that would give HSE06's gap without the coupling, and without excitons, local fields or phonons", "program": "dft", "known_error": "In our tests it missed 15 measured gaps of compounds of Tl, Pb or Bi by 0.4 eV on average, mostly too low, and eight refractive indices were 4% too high."}, "notes": ["Each transition is smeared by 0.1 eV, which limits how well an onset is placed.", "The remaining notes are on the crystal's structure and ground state.", "Without spin–orbit coupling, the gap in r²SCAN+rVV10 of a compound of Pb, Bi or Po can be far wider than the real one, as it is in PbTe and Bi₂Te₃.", "With spin–orbit coupling a gap in r²SCAN+rVV10 is usually too narrow, so it needn't be nearer the real one than the gap without."], "structure": {"cell": {"a": 10.984, "b": 13.597, "c": 6.538}, "sites": [["Bi", "4a", 0, 0.1019, 0], ["Bi", "8b", 0.1861, 0.3959, 0.0706], ["Ga", "4a", 0, 0.3022, 0.6146], ["S", "4a", 0, 0.2798, 0.2744], ["S", "4a", 0, 0.4553, 0.7572], ["S", "8b", 0.1608, 0.028, 0.2877], ["S", "8b", 0.1639, 0.2353, 0.7826]], "relaxed_in": "r²SCAN+rVV10", "starting_structure": "a calculated one from the Alexandria database"}, "values": {"refractive_index_at_long_wavelengths": 3.46, "electronic_permittivity": 12.0, "refractive_index_at_589_nm": 4.58, "refractive_index_at_589_nm_by_polarisation": {"along a": 4.64, "along b": 4.54, "along c": 4.57}, "birefringence_at_long_wavelengths": 0.089, "birefringence_at_589_nm": 0.102, "abbe_number": null, "onset_of_direct_absorption_at_1_per_μm_eV": 1.68, "onset_above_band_gap_eV": 0.07, "onset_of_direct_absorption_at_10_per_μm_eV": 1.96, "direct_absorption_at_589_nm_per_μm": 17, "efficiency_of_an_ideal_solar_cell_0.5_μm_thick_by_direct_absorption_percent": 27.9}, "ground_state": {"method": "r²SCAN+rVV10", "program": "dft", "energy_above_hull_meV_per_atom": 34, "magnetic_order": "none"}, "notes_on_the_results": {"notes": ["Every transition is moved up by 0.37 eV, which without the coupling would make the least direct gap 2.30 eV, as in HSE06. The coupling narrows r²SCAN's least direct gap by 0.62 eV, to 1.31 eV, which the shift makes 1.68 eV. It narrows r²SCAN's band gap by 0.53 eV, and the same change turns the 2.14 eV in HSE06 into 1.61 eV.", "Up to 9 eV, the mean ε₂, smoothed by 0.1 eV, has a peak of 15 at 2.8 eV.", "Light of 589 nm lies above the direct gap, so the index there is the real part of a complex one, which we haven't tested and which can change fast with the wavelength. The mean index doesn't rise from 656 nm to 486, where it is 4.33 and 4.28, so it has no Abbe number.", "Sunlight (AM1.5G) offers 25.1 mA/cm² above the band gap of 1.61 eV, of which a film 500 nm thick on a mirror, with no reflection at its front, absorbs 23.1 by direct transitions. With only the radiative loss of a perfect absorber with that gap, a film's efficiency would be 27.9%.", "Without the coupling, by the same functional and shift, absorption would reach 1 per μm at 2.33 eV, which is 0.19 eV above its band gap of 2.14 eV; the index at 589 nm would be 3.85; a film's efficiency would be 14.5%."]}, "run_times": {"this_property": ["r²SCAN single point, 2 runs (20 atoms): 16 s (24 k-points) and 53 s (90 k-points) on 4 vCPUs (AMD EPYC).", "r²SCAN single point with band energies, 2 runs (20 atoms, 24 k-points): 20 s (bands at 36 k-points) and 21 s (bands at 50 k-points) on 16 vCPUs (AMD EPYC).", "r²SCAN single point with band energies (20 atoms, 24 k-points, bands at 7 k-points): 23 s on 4 vCPUs (AMD EPYC).", "HSE06 single point with band energies (20 atoms, 36 k-points, bands at 8 k-points): 60 s on 32 vCPUs (AMD EPYC).", "r²SCAN+SOC single point with band energies (20 atoms, 24 k-points, with a search for the band edges over many further k-points): 42 s on 16 vCPUs (AMD EPYC).", "r²SCAN+SOC single point with independent-particle optics (20 atoms, 36 k-points, 972-point k-mesh for the optics, 180 empty bands): 48 min on 32 vCPUs (AMD EPYC).", "r²SCAN single point with independent-particle optics (20 atoms, 36 k-points, 972-point k-mesh for the optics, 90 empty bands): 5.7 min on 16 vCPUs (AMD EPYC).", "r²SCAN single point with independent-particle optics (20 atoms, 48 k-points, 90 empty bands, k·p interpolation between the k-points): 15 min on 4 vCPUs (AMD EPYC).", "Together these used 29 vCPU-hours."]}}